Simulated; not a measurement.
{"material": "amorphous SiO₂/largely crystalline HfO₂ with an oxide layer of Li, at 10.9×10¹⁴ cations/cm²", "family": "thinner and thicker dipole layers between amorphous silica and largely crystalline hafnia", "design": {"dopant": "Li", "codopant": null, "share": 50, "cations": 12}, "added_cations_1e14_per_cm2": {"Li": 10.88}, "method": "Learned potentials made this structure. NEP89 quenched the two films, and PET-MAD relaxed them, and then, with every mass set to 25 u, melted the middle of the stack at 5000 K, held it at 3200 K for 4.5 ps, cooled it to 1400 K in 9 ps and then to 100 K, and relaxed it. r²SCAN at 500 eV (PAW, Γ point, dipole correction) then relaxed it for up to 12 steps, towards 0.12 eV/Å. Atoms tagged 0 stayed where the potentials put them, and those tagged 2 moved as one body. The undoped stacks' and crystalline oxides' values were calculated beforehand in the DFT code, with the same PAW files. A threshold shift is the vacuum step of a blank, which is the same stack with a layer of HfO₂, less this stack's. The blank's layer has as many cations as this one. What HSE06 adds to the blank is taken from a blank with eight. No cell was tested for whether bonds still join the silica to the hafnia.", "check_against_measurements": "At this dose the method failed its check. With La, Al and Y, mean shifts from the blank were 0.37 V off, where predicting no shift gives 0.29, though the three came out in the measured order. From the stack with no layer, which wasn't the check's zero, they were 0.20 V off. The measured values were interpolated or scaled from other doses, and the other elements and quantities are unchecked at this one. No measured shift was compared for Li.", "limits": "There is no silicon channel, gate metal or fixed charge, and the layer was put at the interface by hand. The potentials have no explicit long-range electrostatics. PET-MAD's energies favour large dipoles more than r²SCAN's do, so it probably exaggerates differences between layers. The slab's free faces can set its gap. The melt's height is fixed by an assumed volume for each oxide, which the added thickness mostly repeats.", "note": "This is one small glass. Its step scatters from glass to glass by 0.6 to 1.2 V, depending on the layer, so only the mean of many is a prediction. A state's shares are as the DFT code divides it among the atoms, and another division would give other shares.", "zero_of_the_shifts": "The blank only adds HfO₂ to HfO₂, which should shift nothing, yet its vacuum step lies 0.41 ± 0.05 V from that of the stack with no layer, for an unknown cause. So the zero of these shifts is unsure by about that much, and those from the blank were mostly more negative than the measured ones.", "threshold_shift_of_all_cells_V": {"mean": -1.073, "standard_error": 0.085, "cells": 125, "mean_from_the_stack_with_no_layer": -0.671}, "r2SCAN": {"vacuum_step_hafnia_less_silica_eV": -0.629, "slab_gap_eV": 4.334, "highest_filled_state_shares": {"O": 0.94, "Si": 0.0, "Hf": 0.04, "Li": 0.02}, "lowest_empty_state_shares": {"O": 0.55, "Si": 0.11, "Hf": 0.23, "Li": 0.12}, "threshold_shift_V": -1.241, "largest_force_left_eV_per_angstrom": 0.119, "dopants": {"Li": {"effective_coordination_number": 2.81, "oxygen_bond_angstrom": 1.938, "share_of_its_oxygens_on_Si": 0.48, "share_of_its_oxygens_on_Hf": 0.65}}, "Si_O_Si_bridges": 42, "oxygens_on_one_Si": 12, "O_O_bonds": 0}, "structure_from_the_learned_potentials": {"cell_angstrom": [10.5, 10.5, 28.0], "elements": "O Si Si O Si Si O O O O O O O O Si Si O Si O O Si O Si O O O O O O O O O Si Si Si Si O Si O O O O O O O O O Si Si Si O O Si O Si Si Si O O Si O Si O O O O O O O O Si O O O O Hf O Hf Hf O O Hf O O Hf O O O O O O O O O Hf O O O O Hf Hf O Hf Hf Hf O O Hf O Hf O O Hf Hf Hf O Hf O Hf Hf O Hf O O O O O O O O O O O O Hf O O Hf O O Hf Hf O O O O Li Li Li Li Li Li Li O Li O Li Li O Li O Li", "tags": "001111010100100111101010100001111000001110011111100001000101111000001001212112212111211222221112121212211222212222211212111111122121111222211212111111111111111111", "positions_angstrom": [[3.792, 8.636, 7.744], [7.759, 6.128, 6.011], [9.76, 1.383, 9.639], [9.079, 9.686, 13.45], [10.499, 8.799, 9.06], [2.134, 9.336, 11.177], [2.529, 9.743, 5.815], [4.407, 4.913, 9.992], [0.84, 8.974, 7.618], [9.608, 7.413, 9.043], [9.82, 1.981, 8.146], [0.315, 0.647, 6.126], [1.012, 8.526, 10.314], [5.934, 2.507, 5.72], [5.158, 8.145, 8.485], [5.801, 1.083, 11.792], [4.642, 2.241, 15.144], [3.152, 1.116, 9.174], [2.025, 2.496, 12.678], [5.305, 6.587, 8.103], [0.832, 2.857, 13.887], [7.894, 6.068, 7.622], [5.168, 4.193, 11.376], [7.062, 10.428, 5.675], [6.482, 3.2, 9.418], [6.581, 5.103, 5.563], [7.075, 1.338, 7.873], [5.059, 8.904, 5.437], [7.426, 7.683, 5.602], [5.235, 8.502, 10.033], [3.288, 8.24, 11.682], [6.346, 0.729, 10.304], [7.744, 3.683, 10.309], [0.003, 4.905, 6.15], [1.467, 10.311, 6.899], [2.9, 5.617, 5.944], [6.392, 8.9, 7.742], [5.436, 4.038, 6.028], [5.027, 2.529, 11.712], [4.325, 4.841, 12.55], [8.63, 2.313, 10.428], [0.161, 3.307, 5.996], [8.515, 2.015, 5.824], [6.836, 4.364, 11.498], [1.535, 10.032, 12.47], [0.53, 1.671, 10.6], [2.844, 2.448, 10.053], [5.768, 1.105, 15.538], [6.082, 1.673, 9.036], [7.073, 1.446, 6.254], [10.377, 5.223, 7.749], [4.625, 1.343, 8.452], [3.629, 8.592, 6.108], [8.753, 4.902, 9.846], [6.535, 8.962, 6.104], [9.963, 1.967, 6.526], [4.356, 5.309, 8.368], [1.223, 4.371, 11.031], [9.2, 5.596, 5.428], [1.606, 2.84, 11.069], [2.931, 10.323, 10.13], [4.826, 8.799, 11.573], [9.698, 10.223, 9.445], [1.372, 5.433, 5.476], [4.016, 4.548, 5.357], [2.956, 5.472, 7.569], [5.168, 4.098, 7.643], [2.117, 0.875, 7.973], [9.962, 2.268, 13.361], [3.246, 7.139, 5.536], [9.157, 5.873, 8.601], [6.966, 0.9, 12.84], [4.305, 7.394, 22.643], [0.901, 6.313, 18.276], [0.808, 10.208, 22.598], [6.123, 10.074, 18.511], [4.283, 9.28, 19.027], [0.807, 3.589, 21.108], [4.308, 8.84, 21.121], [9.332, 6.224, 16.507], [6.059, 5.004, 20.627], [2.567, 5.259, 18.566], [0.693, 7.734, 14.819], [7.874, 6.305, 18.658], [4.306, 3.588, 21.11], [10.052, 1.29, 17.54], [5.248, 0.893, 17.15], [6.059, 10.254, 20.637], [0.806, 4.954, 22.583], [7.805, 10.208, 22.598], [7.809, 4.955, 22.583], [2.557, 5.002, 20.628], [7.956, 3.798, 18.94], [7.622, 7.847, 14.944], [2.54, 10.032, 18.38], [7.804, 2.15, 22.639], [9.549, 6.378, 12.957], [7.804, 7.395, 22.642], [6.083, 8.723, 17.14], [6.056, 6.25, 22.213], [7.746, 7.587, 16.996], [4.305, 2.148, 22.641], [0.807, 8.842, 21.124], [0.935, 2.667, 17.105], [8.02, 2.535, 17.336], [2.558, 2.474, 20.826], [9.557, 7.727, 20.832], [7.807, 8.841, 21.122], [9.556, 10.254, 20.642], [6.091, 5.205, 18.355], [6.056, 7.727, 20.83], [2.556, 10.255, 20.639], [9.556, 6.249, 22.214], [9.555, 1.007, 22.222], [2.556, 6.25, 22.213], [0.765, 9.305, 18.969], [9.626, 5.237, 18.361], [0.807, 2.15, 22.638], [9.432, 10.149, 18.493], [6.056, 1.003, 22.22], [5.98, 8.214, 12.509], [10.268, 6.053, 14.681], [9.371, 8.971, 16.923], [7.692, 0.93, 18.452], [0.836, 3.78, 18.93], [7.311, 1.674, 15.588], [9.649, 3.725, 16.861], [9.556, 2.475, 20.828], [4.311, 10.206, 22.595], [6.357, 6.078, 16.593], [4.308, 4.954, 22.584], [4.267, 6.253, 18.367], [2.592, 8.869, 16.86], [4.245, 3.719, 18.982], [7.17, 9.325, 13.719], [9.557, 5.002, 20.626], [6.055, 2.475, 20.827], [7.805, 3.589, 21.109], [2.557, 7.728, 20.831], [6.111, 3.471, 17.214], [4.178, 2.731, 17.206], [2.556, 1.005, 22.221], [7.809, 8.956, 19.024], [0.807, 7.394, 22.642], [0.889, 4.449, 14.225], [1.361, 2.095, 15.224], [10.164, 5.245, 11.629], [10.317, 0.449, 12.756], [0.702, 7.898, 17.134], [3.95, 3.379, 13.679], [4.363, 7.912, 17.41], [10.15, 8.205, 12.852], [2.799, 5.453, 11.529], [4.662, 10.405, 12.047], [9.777, 9.059, 15.102], [5.704, 10.191, 14.821], [2.878, 0.745, 12.962], [2.212, 8.656, 15.09], [2.628, 4.035, 16.89], [8.273, 1.79, 13.842], [2.566, 1.464, 17.777], [6.413, 6.382, 14.759]]}, "structure_after_r2SCAN": {"cell_angstrom": [10.5, 10.5, 28.0], "elements": "O Si Si O Si Si O O O O O O O O Si Si O Si O O Si O Si O O O O O O O O O Si Si Si Si O Si O O O O O O O O O Si Si Si O O Si O Si Si Si O O Si O Si O O O O O O O O Si O O O O Hf O Hf Hf O O Hf O O Hf O O O O O O O O O Hf O O O O Hf Hf O Hf Hf Hf O O Hf O Hf O O Hf Hf Hf O Hf O Hf Hf O Hf O O O O O O O O O O O O Hf O O Hf O O Hf Hf O O O O Li Li Li Li Li Li Li O Li O Li Li O Li O Li", "tags": "001111010100100111101010100001111000001110011111100001000101111000001001212112212111211222221112121212211222212222211212111111122121111222211212111111111111111111", "positions_angstrom": [[3.792, 8.636, 7.744], [7.759, 6.128, 6.011], [9.773, 1.372, 9.636], [9.196, 9.662, 13.377], [10.519, 8.79, 9.065], [2.186, 9.324, 11.161], [2.529, 9.743, 5.815], [4.426, 4.899, 9.986], [0.84, 8.974, 7.618], [9.621, 7.408, 9.046], [9.82, 1.981, 8.146], [0.315, 0.647, 6.126], [1.056, 8.516, 10.295], [5.934, 2.507, 5.72], [5.158, 8.145, 8.485], [5.844, 1.044, 11.788], [4.788, 2.132, 15.052], [3.165, 1.104, 9.164], [2.1, 2.463, 12.604], [5.305, 6.587, 8.103], [0.944, 2.838, 13.82], [7.894, 6.068, 7.622], [5.189, 4.163, 11.363], [7.062, 10.428, 5.675], [6.489, 3.183, 9.419], [6.581, 5.103, 5.563], [7.075, 1.338, 7.873], [5.059, 8.904, 5.437], [7.426, 7.683, 5.602], [5.253, 8.498, 10.024], [3.329, 8.218, 11.667], [6.356, 0.696, 10.285], [7.753, 3.665, 10.305], [0.003, 4.905, 6.15], [1.467, 10.311, 6.899], [2.9, 5.617, 5.944], [6.392, 8.9, 7.742], [5.436, 4.038, 6.028], [5.075, 2.496, 11.703], [4.352, 4.804, 12.543], [8.642, 2.297, 10.426], [0.161, 3.307, 5.996], [8.515, 2.015, 5.824], [6.855, 4.354, 11.49], [1.594, 10.02, 12.452], [0.558, 1.664, 10.566], [2.87, 2.448, 10.011], [5.917, 1.005, 15.457], [6.081, 1.656, 9.039], [7.073, 1.446, 6.254], [10.377, 5.223, 7.749], [4.625, 1.343, 8.452], [3.629, 8.592, 6.108], [8.753, 4.882, 9.824], [6.535, 8.962, 6.104], [9.963, 1.967, 6.526], [4.356, 5.309, 8.368], [1.258, 4.356, 10.99], [9.2, 5.596, 5.428], [1.641, 2.826, 11.026], [2.976, 10.306, 10.11], [4.871, 8.775, 11.574], [9.715, 10.212, 9.448], [1.372, 5.433, 5.476], [4.016, 4.548, 5.357], [2.956, 5.472, 7.569], [5.168, 4.098, 7.643], [2.117, 0.875, 7.973], [10.048, 2.299, 13.303], [3.246, 7.139, 5.536], [9.157, 5.873, 8.601], [7.042, 0.85, 12.79], [4.494, 7.285, 22.537], [1.092, 6.203, 18.187], [0.997, 10.099, 22.492], [6.3, 9.96, 18.406], [4.463, 9.159, 18.92], [0.996, 3.479, 21.002], [4.497, 8.731, 21.015], [9.526, 6.15, 16.431], [6.248, 4.894, 20.52], [2.756, 5.144, 18.46], [0.842, 7.684, 14.701], [8.058, 6.198, 18.575], [4.495, 3.478, 21.004], [10.217, 1.196, 17.435], [5.408, 0.786, 17.067], [6.248, 10.144, 20.53], [0.995, 4.844, 22.477], [7.994, 10.098, 22.492], [7.998, 4.846, 22.477], [2.746, 4.893, 20.521], [8.151, 3.681, 18.833], [7.78, 7.768, 14.86], [2.726, 9.922, 18.277], [7.993, 2.041, 22.533], [9.659, 6.346, 12.89], [7.993, 7.285, 22.536], [6.258, 8.614, 17.042], [6.245, 6.141, 22.107], [7.934, 7.495, 16.928], [4.494, 2.039, 22.535], [0.996, 8.732, 21.017], [1.103, 2.565, 17.013], [8.21, 2.422, 17.232], [2.747, 2.364, 20.72], [9.746, 7.618, 20.726], [7.996, 8.732, 21.016], [9.745, 10.144, 20.536], [6.284, 5.084, 18.249], [6.245, 7.618, 20.724], [2.745, 10.145, 20.533], [9.745, 6.139, 22.107], [9.744, 0.897, 22.116], [2.745, 6.14, 22.107], [0.95, 9.197, 18.861], [9.81, 5.131, 18.266], [0.996, 2.041, 22.532], [9.614, 10.053, 18.391], [6.245, 0.893, 22.114], [6.039, 8.16, 12.468], [10.42, 6.009, 14.596], [9.55, 8.891, 16.817], [7.869, 0.814, 18.336], [1.019, 3.669, 18.823], [7.46, 1.569, 15.5], [9.829, 3.636, 16.747], [9.745, 2.366, 20.722], [4.5, 10.097, 22.489], [6.572, 5.955, 16.496], [4.497, 4.844, 22.478], [4.452, 6.131, 18.248], [2.764, 8.77, 16.755], [4.422, 3.603, 18.883], [7.303, 9.234, 13.652], [9.746, 4.893, 20.52], [6.244, 2.365, 20.721], [7.994, 3.48, 21.003], [2.746, 7.619, 20.725], [6.292, 3.351, 17.131], [4.343, 2.621, 17.115], [2.746, 0.895, 22.115], [7.998, 8.847, 18.914], [0.996, 7.285, 22.536], [1.063, 4.423, 14.153], [1.492, 2.02, 15.112], [10.201, 5.2, 11.574], [10.405, 0.449, 12.72], [0.889, 7.818, 17.063], [4.031, 3.315, 13.666], [4.533, 7.813, 17.316], [10.29, 8.174, 12.807], [2.817, 5.408, 11.563], [4.701, 10.375, 12.059], [9.947, 9.03, 15.021], [5.858, 10.08, 14.759], [2.926, 0.72, 13.007], [2.397, 8.544, 14.988], [2.807, 3.919, 16.784], [8.372, 1.731, 13.761], [2.73, 1.351, 17.672], [6.602, 6.302, 14.688]]}, "run_times": ["melt and quench of 2 cells with the learned potential PET-MAD, 64 runs (162 atoms): 2,382 to 5,534 s each on 4 vCPUs (AMD EPYC, Intel Xeon).", "r²SCAN relaxation, 125 runs (162 atoms): 84 to 815 s each on 16 vCPUs (AMD EPYC, Intel Xeon).", "HSE06 single point, 4 runs (162 atoms): 413 to 590 s each on 16 vCPUs (AMD EPYC)."]}